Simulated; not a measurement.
{"formula": "AgVF5", "space_group": "C2/c", "property": "relaxed structure and formation energy", "method": {"name": "r²SCAN+U (U = 1 eV on V)", "program": "dft", "known_error": "On oxides and halides with a U in our tests, it missed measured formation enthalpies by 0.03 eV per atom and volumes by 1% on average. Its competing phases and elements may have used any of our builds. Put on one zero, their energies agreed within 0.13 meV per atom in nine of ten, but about one magnetic run in fifty ended in another state."}, "notes": ["The hull is built from a list of measured and predicted phases of these elements, in the same method. Most of those were relaxed by a learned potential and then loosely by DFT, which in a few left the potential's cell as it was.", "The energies of the metals with a U, and of O₂, F₂ and Cl₂, each have a shift that is fitted to measured formation enthalpies.", "In our tests on fluorides of Cr and Co, the method favoured the metal's higher valence by about 0.2 eV per metal atom, which bears on the energy above the hull.", "A label such as F1 counts that element's sites, in the structure's order.", "The formation energy is relative to fcc Ag, V's fitted energy and F₂'s fitted energy.", "In our tests on five chlorides and bromides, the gap in r²SCAN with a U was up to 1.5 eV too narrow. We have tested no fluoride, whose gap may be several eV too narrow.", "r²SCAN+U can choose the wrong magnetic order, or give one to a crystal that really has none.", "A U can give moments to a compound with one d electron that really has none, as it does the metal SrVO₃, and VO₂, whose ions really pair."], "caution": "Some of these results are doubtful; see the notes after them.", "structure": {"cell": {"a": 8.879, "b": 6.523, "c": 7.658, "beta": 112.25}, "sites": [["Ag", "4e", 0, 0.4799, 0.25], ["V", "4a", 0, 0, 0], ["F", "4e", 0, 0.0391, 0.25], ["F", "8f", 0.0529, 0.2764, 0.0018], ["F", "8f", 0.2089, 0.0678, 0.5999]], "relaxed_in": "r²SCAN+U (U = 1 eV on V)", "before_relaxation": {"source": "a calculated one from the Alexandria database", "space_group": "C2/c", "cell": {"a": 9.196, "b": 6.753, "c": 7.836, "beta": 112.64}, "sites": [["Ag", "4e", 0, 0.489, 0.25], ["V", "4a", 0, 0, 0], ["F", "4e", 0, 0.0199, 0.25], ["F", "8f", 0.0293, 0.2779, 0.0022], ["F", "8f", 0.2111, 0.0385, 0.5979]]}}, "values": {"formation_energy_eV_per_atom": -2.51, "energy_above_hull_meV_per_atom": 0, "band_gap_eV": 0.96, "gap_is_direct": false, "least_direct_gap_eV": 0.97, "density_g_per_cm3": 4.11, "volume_Å3_per_atom": 14.66, "magnetic_order": "antiferromagnetic", "kind_of_order_is_decided_in_this_method": false, "net_moment_μB_per_formula_unit": 0.0, "dimensions_of_bonding": 3, "is_polar": false, "nearest_neighbours_Å": {"V–F": 1.77, "Ag–F": 2.4}, "neighbours": {"Ag": "7 F (6 at 2.40 to 2.50 and 1 at 2.88 Å)", "V": "6 F (2 at 1.77, 2 at 1.86 and 2 at 1.93 Å) [VF₆ octahedron]", "F1": "2 V at 1.93 Å (165° apart) and 1 Ag at 2.88 Å", "F2": "1 V at 1.86 Å and 2 Ag at 2.40 and 2.50 Å", "F3": "1 V at 1.77 Å and 1 Ag at 2.42 Å (V–F–Ag 158°)"}, "shortest_distances_of_other_pairs_Å": {"Ag–V": 3.67, "V–V": 3.83, "Ag–Ag": 3.84}, "lowest_mixture_of_other_formulas": [{"formula": "Ag2VF6", "space_group": "P-1", "share_of_atoms": 0.643, "formation_energy_eV_per_atom": -2.243, "structure_is_from": "our own calculations"}, {"formula": "VF4", "space_group": "P2_1/c", "share_of_atoms": 0.357, "formation_energy_eV_per_atom": -2.985}], "energy_above_that_mixture_meV_per_atom": -2}, "notes_on_the_results": {"notes": ["DFT reaches this structure both by itself and after a learned potential has taken the relaxation's first steps. No distortion of lower symmetry was looked for, except any that an order of spins or orbitals brings, so the crystal may be unstable against one.", "Through its 7 F, Ag shares edges with 2 Ag and 2 V, and corners with 4 V. Through its 6 F, V shares edges with 2 Ag, and corners with 4 Ag and 2 V (V–F–V 165°).", "Another structure of this formula, one built by analogy with a form of AgCoF₅, in space group C2/c too, lies 4 meV per atom below the crystal, which counts as a tie, and its volume is about 2% smaller.", "The magnetic order is undecided, since the lowest states are too close to rank with confidence.", "The gap depends on the order: in r²SCAN+U and on the same k-points, another state, with a net moment of 1.0 μB per formula unit, has a gap that is 0.19 eV narrower.", "Occupations of the d shells' natural orbitals, out of 1 for each spin, with U = 1 eV on V: V, majority 0.98, 0.32, 0.23, 0.22, 0.20 and minority 0.29, 0.22, 0.18, 0.16, 0.11.", "The electrons with a U may settle in several states, and this is the lowest that a search found in this cell.", "The band gap is indirect, from a point near k = (0.5, 0.02, 0) to the zone-boundary point k = (0.5, 0.5, 0). The least direct gap lies at a point near k = (0.44, 0.05, 0). Here k is in the reciprocal axes of the conventional cell."]}, "run_times": {"relaxation_and_ground_state": ["The learned potential PET-OMat, first guess at the structure, which DFT may not use (14 atoms): 10 s on 4 vCPUs (Intel Xeon).", "r²SCAN+U single point, 7 runs (14 atoms): from 12 s (120 k-points, light settings) to 28 s (48 k-points, spin-polarised) on 4 vCPUs (Intel Xeon), summing to 2.5 min.", "r²SCAN+U single point, 13 runs (spin-polarised): from 6 s (14 atoms, 120 k-points, light settings) to 57 s (14 atoms, 196 k-points) on 16 vCPUs, summing to 5.1 min.", "r²SCAN+U search for the lowest filling of the orbitals, 3 runs (14 atoms, spin-polarised, light settings): from 17 s (16 k-points) to 3.6 min (15 k-points) on 4 vCPUs (Intel Xeon), summing to 6.7 min.", "r²SCAN+U relaxation, 2 runs (14 atoms, spin-polarised): 10 s (48 k-points, 7 steps) and 32 s (84 k-points, 12 steps) on 16 vCPUs (AMD EPYC).", "r²SCAN+U single point with band energies, 2 runs (14 atoms, 196 k-points, spin-polarised): 18 s (bands at 59 k-points) and 44 s (bands at 335 k-points) on 16 vCPUs (Intel Xeon).", "Together these used 2.4 vCPU-hours."]}}